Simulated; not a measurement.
{"formula": "CaIrInGa", "space_group": "Cmc2_1", "property": "orbital make-up of the electronic states", "method": {"name": "r²SCAN, with Löwdin's projections of the states", "program": "our DFT code", "known_error": "In our tests on 61 crystals, our DFT code and VASP agreed within 0.05 eV on a centre and 1 point on a share nine times in ten, but another choice of orbitals often changes a share by 10 to 60% of itself, and typically moves a centre by 0.1 eV, or by 0.3 for an early metal's d and 0.7 for a metal's p."}, "notes": ["Our DFT code projects the states on free atoms' orbitals, made orthogonal by Löwdin's method, and our own script averages over energy, so counts and shares are approximate.", "A shell's centre is the mean energy of the middle 80% of its filled states, over all its element's atoms, and its marks are the means around their 10% and 90% points. Its count includes its share of the bonds, so a formally empty shell has one too.", "Energies are from the Fermi level, and states are counted down to −12 eV, or −17 for In 5s, In 5p, Ga 4s and Ga 4p. A shell may have gaps between its marks, so its centre is a mean and needn't be a level. Weight in a distant band can pull a mark far out, and the centre too.", "Densities of states are of both spins, and are converged to about 5%, except beside narrow peaks and in dips. Those at the Fermi level are averaged over about 0.1 eV, so beside a steep edge they take in its tail.", "The rest of the states lies in shells that aren't named, such as most elements' outer s, or in no orbital, as between the atoms. Most metals' empty p shells aren't projected on, so their neighbours' counts and shares take in part of that weight.", "The empty d shell of Ca is projected on for the shares, and not for the counts.", "The d shell of Ca is wide enough to take in part of the neighbours' states, so its weight at the Fermi level can be too high.", "These states are calculated without spin–orbit coupling, which would split In 5p and Ir 5d."], "values": {"filled_shells": {"Ir 5d": {"electrons_per_atom": 8.3, "centre_eV": -2.37, "lower_mark_eV": -4.1, "upper_mark_eV": -1.0}, "In 5s": {"electrons_per_atom": 1.2, "centre_eV": -5.7, "lower_mark_eV": -8.5, "upper_mark_eV": -1.6}, "In 5p": {"electrons_per_atom": 2.2, "centre_eV": -2.91, "lower_mark_eV": -7.1, "upper_mark_eV": -0.4}, "Ga 4s": {"electrons_per_atom": 1.2, "centre_eV": -6.48, "lower_mark_eV": -8.7, "upper_mark_eV": -2.2}, "Ga 4p": {"electrons_per_atom": 2.3, "centre_eV": -3.03, "lower_mark_eV": -6.6, "upper_mark_eV": -0.4}}, "states_at_the_fermi_level_per_eV_per_atom": 0.5, "mean_states_per_eV_per_atom_in_ranges_from_the_fermi_level": {"−1.5 to 0 eV": 0.53, "−0.3 to 0 eV": 0.53, "0 to 0.3 eV": 0.47, "0 to 1.5 eV": 0.38}, "shares_at_the_fermi_level_percent": {"Ir 5d": 25, "In 5p": 24, "Ga 4p": 22, "Ca 3d": 15, "Ga 4s": 3, "In 5s": 3, "the rest": 8}, "states_at_the_fermi_level_per_eV_per_atom_of_its_element": {"Ca 3d": 0.3, "Ir 5d": 0.5, "In 5s": 0.057, "In 5p": 0.48, "Ga 4s": 0.057, "Ga 4p": 0.45}}, "structure": {"cell": {"a": 4.265, "b": 10.487, "c": 7.396}, "sites": [["Ca", "4a", 0, 0.0703, 0], ["Ir", "4a", 0, 0.2123, 0.474], ["In", "4a", 0, 0.3654, 0.1791], ["Ga", "4a", 0, 0.3332, 0.7843]], "relaxed_in": "r²SCAN", "starting_structure": "a calculated one from the Open Quantum Materials Database"}, "ground_state": {"method": "r²SCAN", "program": "our DFT code", "energy_above_hull_meV_per_atom": 51, "magnetic_order": "none"}, "notes_on_the_results": {"notes": ["Within 1.5 eV of the Fermi level the density of states, per eV and atom and averaged over about 0.1 eV, is highest (0.63) at −0.90 eV. Within 1.5 eV of the Fermi level it is lowest (0.25) at the upper end of that range."]}, "run_times": {"this_property": ["Our DFT code, r²SCAN single point with density of states, 2 runs (8 atoms, 405 k-points, 2,601-point k-mesh for the density of states): 43 to 52 s each on 16 vCPUs (AMD EPYC).", "Of these, the runs added for the analysis of the shells (methods run: r²SCAN) used 14 vCPU-minutes.", "Of these, the runs added for the analysis of the Fermi level (methods run: r²SCAN) used 11 vCPU-minutes.", "A calculation may also rest on runs that weren't added for it."]}}